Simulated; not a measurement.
{"formula": "Zr2Au6Zn", "space_group": "C2/m", "property": "relaxed structure and formation energy", "method": {"name": "r²SCAN", "program": "our DFT code", "known_error": "On alloys and other crystals with few anions or none in our tests, it missed measured formation enthalpies by 0.05 eV per atom and volumes by 1.5% on average. Its competing phases and elements may have used any of our builds. Put on one zero, their energies agreed within 0.13 meV per atom in nine of ten, but about one magnetic run in fifty ended in another state."}, "notes": ["A learned potential took the relaxation's first steps, and DFT finished it. No distortion of lower symmetry was looked for, except any that an order of spins or orbitals brings, so the crystal may be unstable against one.", "The values with spin–orbit coupling rest on a further run, with no atom moved. All the others leave it out. In our tests on six compounds, our DFT code and VASP differed by 0.01 eV per atom on average in the coupling's effect on the formation energy.", "The hull is built from a list of measured and predicted phases of these elements, in the same method. Most of those were relaxed by a learned potential and then loosely by DFT, which in a few left the potential's cell as it was.", "In our tests the cohesive energies of 22 transition metals missed by 0.4 eV per atom on average, and a compound carries its elements' errors in proportion.", "The states at the Fermi level are averaged over about 0.1 eV.", "A label such as Au1 counts that element's sites, in the structure's order.", "The formation energy is relative to ω-Zr (lower in r²SCAN than its usual form), fcc Au and hcp Zn.", "Our list of phases has no other structure of this formula, so none was compared."], "values": {"formation_energy_eV_per_atom": -0.475, "energy_above_hull_meV_per_atom": 33, "cohesive_energy_eV_per_atom": 4.18, "band_gap_eV": 0.0, "states_at_fermi_level_per_eV_per_atom": 0.35, "unenhanced_sommerfeld_coefficient_mJ_per_K2_per_mol_of_atoms": 0.82, "density_g_per_cm3": 14.52, "volume_Å3_per_atom": 18.17, "magnetic_order": "none", "formation_energy_with_spin_orbit_eV_per_atom": -0.498, "band_gap_with_spin_orbit_eV": 0.0, "states_at_fermi_level_with_spin_orbit_per_eV_per_atom": 0.36, "dimensions_of_bonding": 3, "is_polar": false, "nearest_neighbours_Å": {"Au–Au": 2.83, "Au–Zn": 2.83, "Zr–Au": 2.85}, "neighbours": {"Zr": "10 Au (4 at 2.85, 4 at 2.89 and 2 at 2.98 Å), 2 Zn at 3.49 Å and 2 Zr at 3.66 Å", "Au1": "5 Au at 2.83 to 2.92 Å, 3 Zn (1 at 2.83, 1 at 2.89 and 1 at 2.91 Å) and 2 Zr at 2.85 Å", "Au2": "4 Zr (1 at 2.85, 2 at 2.89 and 1 at 2.98 Å), 5 Au at 2.87 to 2.94 Å and 1 Zn at 2.91 Å", "Zn": "10 Au (2 at 2.83, 2 at 2.89 and 6 at 2.91 Å)"}, "lowest_mixture_of_other_formulas": [{"formula": "ZrAu3", "space_group": "Pmmn", "share_of_atoms": 0.444, "formation_energy_eV_per_atom": -0.548, "structure_is_from": "the Materials Project"}, {"formula": "ZrAu2", "space_group": "I4/mmm", "share_of_atoms": 0.333, "formation_energy_eV_per_atom": -0.637, "structure_is_from": "the Materials Project"}, {"formula": "AuZn", "space_group": "P2_13", "share_of_atoms": 0.222, "formation_energy_eV_per_atom": -0.232, "structure_is_by_analogy": true}], "energy_above_that_mixture_meV_per_atom": 33}, "structure": {"cell": {"a": 4.976, "b": 15.193, "c": 4.964, "beta": 119.37}, "sites": [["Zr", "4g", 0, 0.1618, 0], ["Au", "4i", 0.3332, 0, 0.1734], ["Au", "8j", 0.1672, 0.3339, 0.3314], ["Zn", "2c", 0, 0, 0.5]], "relaxed_in": "r²SCAN", "before_relaxation": {"source": "a calculated one from the Alexandria database", "space_group": "C2/m", "cell": {"a": 5.028, "b": 15.291, "c": 5.012, "beta": 119.35}, "sites": [["Zr", "4g", 0, 0.162, 0], ["Au", "4i", 0.3317, 0, 0.173], ["Au", "8j", 0.1667, 0.3336, 0.3309], ["Zn", "2c", 0, 0, 0.5]]}}, "notes_on_the_results": {"notes": ["The AuZn in the mixture lies 10 meV per atom below a measured form, which is in space group Pm-3m (COD 1510322).", "No lower state came from starting with parallel or opposed spins."]}, "run_times": {"relaxation_and_ground_state": ["The learned potential PET-MAD, first guess at the structure, which DFT may not use (9 atoms): 13 s on 4 vCPUs (AMD EPYC).", "Our DFT code, r²SCAN single point, 6 runs (9 atoms): from 13 s (192 k-points, light settings) to 56 s (192 k-points, spin-polarised, light settings) on 4 vCPUs (AMD EPYC), summing to 2.8 min.", "Our DFT code, r²SCAN single point, 5 runs: from 13 s (9 atoms, 600 k-points) to 28 s (18 atoms, 96 k-points, spin-polarised, light settings) on 16 vCPUs (AMD EPYC), summing to 98 s.", "Our DFT code, r²SCAN relaxation (9 atoms, 256 k-points, 5 steps): 14 s on 16 vCPUs (AMD EPYC).", "Our DFT code, r²SCAN single point with band energies (9 atoms, 320 k-points, bands at 473 k-points): 21 s on 16 vCPUs (AMD EPYC).", "Our DFT code, r²SCAN single point with density of states (9 atoms, 120 k-points, 960-point k-mesh for the density of states): 14 s on 16 vCPUs (AMD EPYC).", "Our DFT code, r²SCAN+SOC single point with density of states (9 atoms, 120 k-points, 960-point k-mesh for the density of states): 46 s on 16 vCPUs (AMD EPYC).", "Together these used 63 vCPU-minutes."]}}